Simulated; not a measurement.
{"formula": "PbS", "space_group": "Fm-3m", "property": "pair of antisites", "of": {"defect": "Pb and S on each other's sites", "charge": 0}, "method": {"name": "r²SCAN+rVV10 supercell, relaxed in a fixed cell", "program": "dft", "known_error": "It wasn't checked against measurement; in seven tests a larger cell changed it by up to 0.34 eV, and may change it by more where the two atoms aren't neighbours or leave their sites."}, "notes": ["Two nearby atoms of unlike elements, from among Pb and S, were exchanged in a supercell of 64 atoms that repeats every 11.9 Å, and all atoms were relaxed in the fixed cell.", "Only the neutral defect was calculated, though in a crystal with a gap a charged one may cost less.", "The values leave out spin–orbit coupling.", "The remaining notes are on the crystal's structure and ground state.", "The ground state's two gaps alone don't show whether spin–orbit coupling has inverted the bands.", "Without spin–orbit coupling, the gap in r²SCAN+rVV10 of a compound of Pb, Bi or Po can be far wider than the real one, as it is in PbTe and Bi₂Te₃.", "With spin–orbit coupling a gap in r²SCAN+rVV10 is usually too narrow, unless the bands are inverted, so it needn't be nearer the real one than the gap without."], "caution": "Some of these results are doubtful; see the notes after them.", "values": {"energy_to_exchange_two_nearby_atoms_eV": 4.54}, "structure": {"cell": {"a": 5.941}, "sites": [["Pb", "4a", 0, 0, 0], ["S", "4b", 0.5, 0.5, 0.5]], "relaxed_in": "r²SCAN+rVV10", "starting_structure": "a measured one from the Crystallography Open Database"}, "ground_state": {"method": "r²SCAN+rVV10", "program": "dft", "energy_above_hull_meV_per_atom": 0, "magnetic_order": "none"}, "notes_on_the_results": {"notes": ["The pair is Pb–S (2.97 Å), whose exchange takes 4.54 eV.", "The mean distance to the atoms that were nearest to each site goes from 2.97 to 3.07 Å with S on Pb's site and from 2.97 to 3.06 Å with Pb on S's site. The only distance that shortens by 0.4 Å or more, to under 3.6 Å, is Pb–S, from 2.97 to 2.41 Å.", "The crystal's gap in r²SCAN+rVV10 is 0.59 eV, and the swap leaves 2.0 empty states in it, about 0.4 eV above the valence band (from 0.3 to 0.9 eV in this cell).", "A learned potential (PET-OMat) gave DFT its first guess, and found no other low minimum by pushing the atoms around this pair, leaving aside any in which it goes back. The relaxation kept any symmetry that the pair has, which may be all that stops its atoms from going back."]}, "run_times": {"this_property": ["The learned potential PET-OMat, relaxations of a supercell with an antisite pair (64 atoms, 1 defect position): 75 s on 16 vCPUs (AMD EPYC).", "r²SCAN+rVV10 relaxation in a fixed cell, 2 runs (64 atoms, 2×2×2 k-mesh): 2.9 min (4 steps) and 14 min (12 steps) on 16 vCPUs.", "r²SCAN+rVV10 single point, 3 runs (64 atoms): from 1.7 min (32 k-points) to 2.6 min (2×2×2 k-mesh, spin-polarised) on 16 vCPUs, summing to 6.8 min.", "r²SCAN+rVV10 single point, 2 runs (2 atoms): 3 s (256 k-points) and 5 s (1,024 k-points) on 4 vCPUs (Intel Xeon).", "Together these used 6.6 vCPU-hours.", "Its runs, timed or not, include those on the perfect crystal."]}}